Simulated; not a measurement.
{"formula": "Bi2MgS4", "space_group": "R-3m", "property": "orbital make-up of the electronic states", "method": {"name": "r²SCAN+rVV10, with Löwdin's projections of the states", "program": "our DFT code", "known_error": "In our tests on 61 crystals, our DFT code and VASP agreed within 0.05 eV on a centre and 1 point on a share nine times in ten, but another choice of orbitals often changes a share by 10 to 60% of itself, and typically moves a centre by 0.1 eV, or by 0.3 for an early metal's d and 0.7 for a metal's p."}, "notes": ["Our DFT code projects the states on free atoms' orbitals, made orthogonal by Löwdin's method, and our own script averages over energy, so counts and shares are approximate.", "A shell's centre is the mean energy of the middle 80% of its filled states, over all its element's atoms, and its marks are the means around their 10% and 90% points. Its count includes its share of the bonds, so a formally empty shell has one too.", "Energies are from the valence-band top, and states are counted down to −17 eV. A shell may have gaps between its marks, so its centre is a mean and needn't be a level. Weight in a distant band can pull a mark far out, and the centre too.", "The shares of the highest filled and the lowest empty state are means over any states that are degenerate with them. Those within 0.3 eV can differ, since a flatter band nearby can outweigh that state.", "The rest of the states lies in shells that aren't named, such as most elements' outer s, or in no orbital, as between the atoms. Most metals' empty p shells aren't projected on, so their neighbours' counts and shares take in part of that weight.", "These states are calculated without spin–orbit coupling, which would split Bi 6p.", "The remaining notes are on the crystal's structure and ground state.", "Without spin–orbit coupling, the gap in r²SCAN+rVV10 of a compound of Pb, Bi or Po can be far wider than the real one, as it is in PbTe and Bi₂Te₃.", "With spin–orbit coupling a gap in r²SCAN+rVV10 is usually too narrow, so it needn't be nearer the real one than the gap without."], "caution": "The crystal's structure or ground state is in some doubt; see the notes after the results.", "values": {"filled_shells": {"Bi 6s": {"electrons_per_atom": 2.0, "centre_eV": -10.17, "lower_mark_eV": -14.0, "upper_mark_eV": -2.7}, "Bi 6p": {"electrons_per_atom": 2.2, "centre_eV": null, "lower_mark_eV": null, "upper_mark_eV": -2.2}, "S 3p": {"electrons_per_atom": 4.8, "centre_eV": -2.59, "lower_mark_eV": -5.0, "upper_mark_eV": -1.0}}, "shares_within_0.3_eV_of_the_valence_band_top_percent": {"S 3p": 81, "Bi 6s": 14, "Bi 6p": 2, "the rest": 3}, "shares_within_0.3_eV_of_the_conduction_band_bottom_percent": {"Bi 6p": 62, "S 3p": 7, "the rest": 30}, "shares_of_the_highest_filled_state_percent": {"S 3p": 81, "Bi 6s": 15, "Bi 6p": 1, "the rest": 4}, "shares_of_the_lowest_empty_state_percent": {"Bi 6p": 63, "S 3p": 1, "the rest": 35}}, "structure": {"cell": {"a": 3.925, "c": 37.413}, "sites": [["Mg", "3a", 0, 0, 0], ["Bi", "6c", 0, 0, 0.4225], ["S", "6c", 0, 0, 0.1285], ["S", "6c", 0, 0, 0.2963]], "relaxed_in": "r²SCAN+rVV10", "starting_structure": "a guess, made by putting other elements into a structure that a learned potential had relaxed, and scaling its cell"}, "ground_state": {"method": "r²SCAN+rVV10", "program": "our DFT code", "energy_above_hull_meV_per_atom": 48, "magnetic_order": "none"}, "notes_on_the_results": {"notes": ["Part of Bi 6p lies far down, among the s bands, which pull its lower mark down to −12.7 eV, and can pull its centre too, which comes out at −4.70 eV, so neither is given as a value.", "The remaining notes are on the crystal's structure and ground state.", "Another structure of this formula, one from OQMD in space group C2/m, lies 48 meV per atom below the crystal."]}, "run_times": {"this_property": ["Our DFT code, r²SCAN+rVV10 single point with density of states (7 atoms, 8×8×8 k-mesh, 16×16×16 k-mesh for the density of states): 17 s on 16 vCPUs (AMD EPYC)."]}}